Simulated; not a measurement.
{"formula": "Na4Ga3Si3O12Cl", "space_group": "P-43n", "property": "dielectric response", "method": {"name": "r²SCAN perturbation theory, at 0 K", "program": "dft", "known_error": "In our tests against measurements, in r²SCAN, electronic permittivities of main-group and closed-shell compounds were typically 4% too high (65 crystals), and static ones under 20 were 4% off (85, mostly measured at room temperature)."}, "notes": ["The indices and the reflectance, at normal incidence, hold well below the gap and above the vibrations, and the polarisability is by Clausius and Mossotti's relation.", "Tensors have x along a and y in the plane of a and b, and a Born tensor is that of the atom at its site's listed position, with a row for each direction of the field.", "The listed frequencies are harmonic, at Γ and transverse, with each degenerate set given once. Stability away from Γ wasn't calculated.", "The static permittivity is for a cell that keeps its shape, so it leaves out any part from a piezoelectric strain.", "The remaining notes are on the crystal's structure and ground state.", "The gap in r²SCAN is typically 20 to 30% too narrow, by our tests."], "values": {"static_permittivity": 5.15, "electronic_permittivity": 2.34, "ionic_permittivity": 2.81, "refractive_index": 1.53, "principal_refractive_indices": [1.53, 1.53, 1.53], "birefringence": 0.0, "reflectance_below_the_gap": 0.044, "electronic_polarisability_Å3_per_formula_unit": 26.4, "static_permittivity_tensor": [[5.15, 0, 0], [0, 5.15, 0], [0, 0, 5.15]], "electronic_permittivity_tensor": [[2.34, 0, 0], [0, 2.34, 0], [0, 0, 2.34]], "born_charges_e": [{"site": "Na", "mean": 1.04, "tensor": [[1.04, -0.01, -0.01], [-0.01, 1.04, -0.01], [-0.01, -0.01, 1.04]]}, {"site": "Ga", "mean": 2.7, "tensor": [[3.01, 0, 0], [0, 2.55, 0.22], [0, -0.22, 2.55]]}, {"site": "Si", "mean": 3.05, "tensor": [[3.33, 0, 0], [0, 2.91, -0.45], [0, 0.45, 2.91]]}, {"site": "O", "mean": -1.7, "tensor": [[-1.28, 0.06, 0.04], [0.23, -1.91, -0.71], [0.07, -0.78, -1.9]]}, {"site": "Cl", "mean": -0.99}], "infrared_active_frequencies_cm-1": [82, 106, 116, 143, 186, 200, 213, 244, 292, 349, 355, 452, 561, 632, 642, 924, 939, 951], "permittivity_that_each_adds": [0.51, 0.0, 0.18, 0.01, 0.05, 0.16, 0.38, 0.36, 0.06, 0.37, 0.04, 0.08, 0.04, 0.06, 0.05, 0.23, 0.19, 0.01], "other_optical_frequencies_cm-1": [76, 84, 112, 122, 145, 166, 182, 184, 187, 189, 212, 213, 226, 232, 262, 269, 272, 317, 318, 333, 346, 479, 480, 483, 487, 495, 549, 583, 608, 644, 920, 939, 943, 945, 957, 1023, 1050], "highest_polar_longitudinal_frequency_cm-1": 1023}, "structure": {"cell": {"a": 8.942}, "sites": [["Na", "8e", 0.1731, 0.1731, 0.1731], ["Ga", "6c", 0.25, 0.5, 0], ["Si", "6d", 0.25, 0, 0.5], ["O", "24i", 0.0738, 0.3663, 0.6507], ["Cl", "2a", 0, 0, 0]], "relaxed_in": "r²SCAN", "starting_structure": "a calculated one from the Materials Project"}, "ground_state": {"method": "r²SCAN", "program": "dft", "energy_above_hull_meV_per_atom": 0, "magnetic_order": "none"}, "notes_on_the_results": {"notes": ["Of the 2.81 that the ions add to the mean permittivity, 0.51 comes from the vibration at 82 cm⁻¹ (kinetic energy 42% O, 33% Ga and 11% Na), 0.38 from that at 213 cm⁻¹ (65% Na and 20% Cl) and 0.37 from that at 349 cm⁻¹ (56% O, 23% Ga and 19% Si). The polar vibrations' mean frequency, weighted by what each adds and taken over inverse squares, is 156 cm⁻¹.", "The lowest optical vibration's kinetic energy is 41% Cl, 32% Na, 13% O and 12% Ga, and the highest one's 67% O and 33% Si."]}, "run_times": {"this_property": ["r²SCAN DFPT Γ-point phonons, permittivity and Born charges with their ground state (46 atoms, 3×3×3 k-mesh, further k-points of its own for the field's response): 1.8 min on 16 vCPUs (AMD EPYC)."]}}